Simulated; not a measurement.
{"formula": "BaBi2Te4", "space_group": "Cmcm", "property": "refractive index and optical absorption", "method": {"name": "r²SCAN+rVV10 by independent particles, moved to HSE06's gap, without excitons, local fields, phonons or spin–orbit coupling", "program": "dft", "known_error": "In our test on PbTe, whose gap spin–orbit coupling nearly closes, this method falsely made it a solar cell of 28% efficiency."}, "notes": ["If p, d or f levels of Bi and Te form a band edge, spin–orbit coupling mixes them, which can brighten a weak or forbidden transition, though not one that parity forbids.", "The onsets share the error of HSE06's gap. In our tests on 56 compounds of Tl, Pb or Bi, HSE06 without spin–orbit coupling missed the measured gap by 0.5 eV on average, and was usually too wide.", "Coordinates of k are in the reciprocal axes of the conventional cell.", "The remaining notes are on the crystal's structure and ground state.", "Without spin–orbit coupling, the gap in r²SCAN+rVV10 of a compound of Pb, Bi or Po can be far wider than the real one, as it is in PbTe and Bi₂Te₃.", "With spin–orbit coupling a gap in r²SCAN+rVV10 is usually too narrow, so it needn't be nearer the real one than the gap without."], "caution": "Some of these results are doubtful; see the notes after them.", "values": {"refractive_index_at_long_wavelengths": 4.07, "electronic_permittivity": 16.6, "refractive_index_at_589_nm": 5.52, "refractive_index_at_589_nm_by_polarisation": {"along a": 5.83, "along b": 5.46, "along c": 5.44}, "birefringence_at_long_wavelengths": 0.439, "birefringence_at_589_nm": 0.393, "abbe_number": null, "onset_of_direct_absorption_at_1_per_μm_eV": 1.17, "onset_above_band_gap_eV": 0.22, "onset_of_direct_absorption_at_10_per_μm_eV": 1.5, "direct_absorption_at_589_nm_per_μm": 44, "efficiency_of_an_ideal_solar_cell_0.5_μm_thick_by_direct_absorption_percent": 25.6}, "structure": {"cell": {"a": 4.537, "b": 14.76, "c": 15.5}, "sites": [["Ba", "4c", 0, 0.1119, 0.25], ["Bi", "8f", 0, 0.365, 0.0686], ["Te", "4a", 0, 0, 0], ["Te", "4c", 0, 0.4426, 0.25], ["Te", "8f", 0, 0.2703, 0.6137]], "relaxed_in": "r²SCAN+rVV10", "starting_structure": "a calculated one from the Alexandria database"}, "ground_state": {"method": "r²SCAN+rVV10", "program": "dft", "energy_above_hull_meV_per_atom": 50, "magnetic_order": "none"}, "notes_on_the_results": {"notes": ["Spin–orbit coupling takes much of HSE06's gap, so this spectrum, which lacks it, may be far from the real one.", "Every transition is moved up by 0.18 eV, which makes the least direct gap 0.99 eV, as in HSE06. The band gap in HSE06 is 0.95 eV, and without phonons nothing is absorbed between the two.", "The transition across r²SCAN+rVV10's least direct gap, at the zone-boundary point k = (0, 1, 0), is weak: its Kane energy 2|p|²/m is 0.57 eV, as a mean over polarisations (0.00 along a, 1.7 along b and 0.00 along c). The first transition at that point whose mean Kane energy is 1 eV or more lies 0.09 eV higher.", "The polarisations' onsets lie close together: their spread, from where one reaches 1 per μm to where all do, is 0.05 eV.", "Up to 8 eV, the mean ε₂, smoothed by 0.1 eV, has a peak of 35 at 2.6 eV.", "Light of 589 nm lies above the direct gap, so the index there is the real part of a complex one, which we haven't tested and which can change fast with the wavelength. The mean index doesn't rise from 656 nm to 486, where it is 5.47 and 5.17, so it has no Abbe number.", "Sunlight (AM1.5G) offers 51.0 mA/cm² above the band gap of 0.95 eV, of which a film 500 nm thick on a mirror, with no reflection at its front, absorbs 42.3. With only the radiative loss of a perfect absorber with that gap, a film's efficiency would be 25.6%.", "Spin–orbit coupling, which is left out, leaves little or no band gap, and may move the onsets too. A solar cell's efficiency could be far from this one.", "The remaining notes are on the crystal's structure and ground state.", "Spin–orbit coupling takes the ground state's density of states at the Fermi level from 0.00 to 0.07 per eV per atom."]}, "run_times": {"this_property": ["HSE06 single point with band energies (14 atoms, 48 k-points, bands at 1 k-point): 28 s on 32 vCPUs (AMD EPYC).", "r²SCAN+rVV10 single point with independent-particle optics (14 atoms, 80 k-points, 40-point k-mesh for the optics, 202 bands, k·p interpolation between the k-points): 2.4 min on 4 vCPUs (AMD EPYC).", "r²SCAN+rVV10 single point with independent-particle optics (14 atoms, 80 k-points, 1 k-point for the optics, 35 empty bands): 29 s on 16 vCPUs (AMD EPYC).", "Together these used 32 vCPU-minutes."]}}